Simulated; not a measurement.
{"formula": "BeAl2O4", "space_group": "Pnma", "property": "the elastic constants, and the bulk, shear and Young's moduli, in HSE06", "method": {"name": "small strains in HSE06, starting from the crystal as relaxed in HSE06", "program": "dft", "run_in": "HSE06", "as_run": ["The DFT code strained the relaxed crystal in HSE06. Its stresses are corrected for a coarse k-mesh by runs of r²SCAN."], "in_general": "The crystal is relaxed in HSE06, with D3 dispersion if its ground state is in HSE06+D3 or has layers, chains or molecules, and strained slightly along each independent direction, in its magnetic order. Each cell's atoms are relaxed on a coarse k-mesh, and r²SCAN's change of stress on a fine one corrects for that, except in magnetic, correlated or nearly gapless insulators. The moduli are Hill's means at 0 K. The DFT code relaxes the crystal and each strained cell's atoms, and gives the stresses. Our own scripts combine them and fit the constants."}, "notes": ["The DFT code strained the relaxed crystal in HSE06. Its stresses are corrected for a coarse k-mesh by runs of r²SCAN."], "structure": {"cell": {"a": 9.39, "b": 5.466, "c": 4.416}, "sites": [["Be", "4c", 0.0924, 0.25, 0.4323], ["Al", "4a", 0, 0, 0], ["Al", "4c", 0.2725, 0.25, 0.9948], ["O", "4c", 0.0903, 0.25, 0.7866], ["O", "4c", 0.4334, 0.25, 0.241], ["O", "8d", 0.1632, 0.0159, 0.2568]], "relaxed_in": "HSE06", "starting_structure": "a measured one from the Crystallography Open Database"}, "values": {"bulk_modulus_in_HSE06_in_GPa": 238, "shear_modulus_in_HSE06_in_GPa": 163, "Young's_modulus_in_HSE06_in_GPa": 397}, "notes_on_the_results": {"notes": ["Elastic constants in GPa (atoms relaxed under strains of about 1%, x along a and y in the plane of a and b): C₁₁ = 445, C₁₂ = 128, C₁₃ = 112, C₂₂ = 472, C₂₃ = 106, C₃₃ = 533, C₄₄ = 149, C₅₅ = 155, C₆₆ = 147.", "A polycrystal, by Hill's mean: bulk modulus 238 GPa, shear modulus 163 GPa, Young's modulus 397 GPa, Poisson's ratio 0.22.", "Held at the hybrid's lattice and not its own, and with its atoms relaxed, r²SCAN gives a bulk modulus of 240 GPa and a shear modulus of 165 GPa."]}, "run_times": {"this_calculation": ["r²SCAN relaxation in a fixed cell for the elastic constants, 7 runs (28 atoms, 80 k-points): from 25 s to 79 s (both of those: 6 steps) on 16 vCPUs (Intel Xeon), summing to 6.9 min.", "HSE06 relaxation in a fixed cell for the elastic constants, 6 runs (28 atoms, 18 k-points): from 66 s to 4.1 min (both of those: 4 steps) on 16 vCPUs (Intel Xeon), summing to 16 min.", "r²SCAN single point for the elastic constants, 12 runs (28 atoms): from 5 s (18 k-points) to 15 s (80 k-points) on 4 vCPUs (Intel Xeon), summing to 1.8 min.", "Together these used 6.3 vCPU-hours."]}}